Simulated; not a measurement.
{"formula": "CuMnO2", "space_group": "C2/m", "property": "the elastic constants, and the bulk, shear and Young's moduli", "method": {"name": "small strains, starting from the crystal as relaxed in PBEsol", "program": "our DFT code", "run_in": "PBEsol", "as_run": ["Our DFT code strained the relaxed crystal, in PBEsol."], "by_quantity": ["bulk modulus: PBEsol, Hill's mean"], "in_general": "The cell is strained slightly along each independent direction, its atoms are relaxed, and the elastic constants are read from the stresses, in the ground state's own method and magnetic order. The moduli are Hill's means for a dense polycrystal at 0 K. They say how a perfect crystal gives at first, and nothing of when it yields or breaks. Our DFT code, VASP or ABINIT gives the forces and stresses, and our own scripts fit the constants to them. Outside our DFT code they also relax the atoms, and they correct VASP's stress for its cutoff."}, "notes": ["Our DFT code strained the relaxed crystal, in PBEsol."], "caution": "Some of these results are doubtful; see the notes after them.", "structure": {"cell": {"a": 5.515, "b": 2.84, "c": 5.859, "beta": 103.76}, "sites": [["Cu", "2a", 0, 0, 0], ["Mn", "2d", 0, 0.5, 0.5], ["O", "4i", 0.0929, 0, 0.3194]], "relaxed_in": "PBEsol", "starting_structure": "a calculated one from the Materials Project"}, "values": {"bulk_modulus_in_GPa": 123, "shear_modulus_in_GPa": 41, "Young's_modulus_in_GPa": 111}, "notes_on_the_results": {"notes": ["Elastic constants in GPa (atoms relaxed under strains of about 1%, x along a and y in the plane of a and b, averaged over magnetic domains): C₁₁ = 115, C₁₂ = 61.3, C₁₃ = 91.0, C₂₂ = 239, C₂₃ = 124, C₃₃ = 380, C₄₄ = 29.8, C₅₅ = 19.0, C₆₆ = 38.6, C₁₅ = −0.6, C₂₅ = −1.5, C₃₅ = 1.2, C₄₆ = −3.8.", "A polycrystal, by Hill's mean: bulk modulus 123 GPa, shear modulus 41.0 GPa, Young's modulus 111 GPa, Poisson's ratio 0.35. The crystal is so anisotropic that the mean is only a rough guide, since Reuss's and Voigt's bounds put the bulk modulus between 102 and 143 GPa and the shear modulus between 34.0 and 48.0 GPa."]}, "run_times": {"this_calculation": ["Our DFT code, PBEsol relaxation in a fixed cell for the elastic constants, 13 runs (8 atoms, 3,003 k-points, spin-polarised): from 75 s (1 step) to 4.8 min (4 steps) on 16 vCPUs, summing to 35 min."]}}